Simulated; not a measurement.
{"material": "amorphous SiO₂/largely crystalline HfO₂ with an oxide layer of 75% P and 25% Ba", "family": "dipole layers between amorphous silica and largely crystalline hafnia", "design": {"dopant": "P", "codopant": "Ba", "share": 25}, "added_cations_1e14_per_cm2": {"Ba": 1.81, "P": 5.44}, "method": "Learned potentials made this structure. NEP89 quenched the two films, and PET-MAD relaxed them, and then, with every mass set to 25 u, melted the middle of the stack at 5000 K, held it at 3200 K for 4.5 ps, cooled it to 1400 K in 9 ps and then to 100 K, and relaxed it. r²SCAN at 500 eV (PAW, Γ point, dipole correction) then relaxed it for up to 12 steps, towards 0.12 eV/Å. Atoms tagged 0 stayed where the potentials put them, and those tagged 2 moved as one body. The undoped stacks' and crystalline oxides' values were calculated beforehand in the DFT code, with the same PAW files. A threshold shift is the vacuum step of a blank, which is the same stack with a layer of HfO₂, less this stack's. In trials with P alone, no chain of bonds joined the silica to the hafnia in 3 of 16 cells. The shift of such a cell is that of two separate faces with the oxide between them, and not of a bonded gate stack.", "check_against_measurements": "This method missed its check: for six elements, differences between mean shifts were 0.32 V off, where 0.25 was allowed and predicting no change gives 0.44. That supports a large change's direction, and not its size. The other quantities are unchecked. No measured shift was compared for Ba. No measured shift was compared for P.", "limits": "There is no silicon channel, gate metal or fixed charge, and the layer was put at the interface by hand. The potentials have no explicit long-range electrostatics. PET-MAD's energies favour large dipoles more than r²SCAN's do, so it probably exaggerates differences between layers. The slab's free faces can set its gap. The melt's height is fixed by an assumed volume for each oxide, which the added thickness mostly repeats.", "note": "This is one small glass. Its step scatters from glass to glass by 0.6 to 1.2 V, depending on the layer, so only the mean of many is a prediction. A state's shares are as the DFT code divides it among the atoms, and another division would give other shares.", "zero_of_the_shifts": "The blank only adds HfO₂ to HfO₂, which should shift nothing, yet its vacuum step lies 0.26 ± 0.05 V from that of the stack with no layer, for an unknown cause. So the zero of these shifts is unsure by about that much, and those from the blank were mostly more negative than the measured ones.", "threshold_shift_of_all_cells_V": {"mean": -0.817, "standard_error": 0.097, "cells": 127, "mean_from_the_stack_with_no_layer": -0.553}, "r2SCAN": {"vacuum_step_hafnia_less_silica_eV": -0.159, "slab_gap_eV": 4.258, "highest_filled_state_shares": {"Si": 0.01, "O": 0.95, "Hf": 0.02, "P": 0.0, "Ba": 0.01}, "lowest_empty_state_shares": {"Si": 0.28, "O": 0.7, "Hf": 0.01, "P": 0.01, "Ba": 0.0}, "threshold_shift_V": -1.706, "largest_force_left_eV_per_angstrom": 0.112, "dopants": {"Ba": {"effective_coordination_number": 5.26, "oxygen_bond_angstrom": 2.717, "share_of_its_oxygens_on_Si": 0.2, "share_of_its_oxygens_on_Hf": 0.4}, "P": {"effective_coordination_number": 3.9, "oxygen_bond_angstrom": 1.539, "share_of_its_oxygens_on_Si": 0.33, "share_of_its_oxygens_on_Hf": 0.5}}, "Si_O_Si_bridges": 42, "oxygens_on_one_Si": 12, "O_O_bonds": 0}, "structure_from_the_learned_potentials": {"cell_angstrom": [10.5, 10.5, 30.0], "elements": "Si O O O O Si O Si O O O O O O O O Si O O O O Si Si O Si Si Si Si O O O O O O O O O Si O O O Si Si O O O Si O Si Si Si Si O O Si O O O O O O O Si Si O O Si Si O Si O O O O O O O Hf O O O O O O Hf Hf Hf Hf Hf Hf Hf O O Hf Hf Hf Hf Hf Hf Hf Hf Hf Hf O O O O O Hf O O O Hf O O Hf O O O O O O O O O O O O O Hf O O Hf O O O O O Hf O O O O O O P O O O O P O O O O P O O O Ba O O P O P P O Ba O", "tags": "0000011001100101111111111000100010000001101111100111010010010100111111102211121211121211122221211111122122122111212211122212221222112222111221121111111111111111111111111", "positions_angstrom": [[9.438, 1.567, 7.33], [3.667, 6.087, 7.489], [10.252, 8.343, 5.709], [7.912, 2.169, 7.482], [0.241, 3.894, 8.611], [10.318, 8.243, 12.347], [5.977, 1.096, 17.671], [0.986, 3.529, 7.237], [6.335, 0.138, 7.244], [8.527, 0.443, 13.336], [0.79, 9.449, 12.642], [3.45, 8.221, 9.012], [4.907, 9.695, 5.352], [1.796, 2.067, 10.357], [9.073, 8.654, 8.208], [3.061, 3.553, 11.894], [2.084, 4.891, 11.838], [6.748, 0.897, 11.696], [1.374, 5.406, 10.412], [3.244, 8.7, 13.129], [6.392, 1.574, 14.128], [5.994, 7.976, 10.547], [5.698, 1.39, 19.199], [3.005, 6.119, 12.4], [10.433, 5.092, 9.634], [6.342, 1.71, 7.599], [2.511, 9.424, 8.422], [1.383, 8.343, 5.913], [8.912, 8.015, 13.3], [2.467, 2.821, 7.36], [5.47, 8.047, 7.293], [5.261, 2.635, 6.783], [7.097, 1.883, 19.945], [9.355, 0.16, 6.549], [1.267, 4.969, 6.563], [10.402, 2.577, 6.474], [9.43, 6.233, 8.949], [3.481, 10.419, 5.764], [10.253, 1.352, 8.724], [1.603, 10.164, 9.576], [5.452, 6.795, 9.526], [2.72, 5.62, 6.243], [2.191, 9.929, 13.376], [8.919, 2.93, 12.594], [6.072, 1.62, 9.212], [5.29, 7.536, 11.93], [2.941, 1.959, 11.506], [7.583, 8.795, 5.964], [6.082, 9.27, 6.429], [5.689, 0.675, 10.471], [4.047, 7.286, 12.945], [9.007, 7.704, 9.533], [2.229, 6.995, 5.479], [10.267, 0.98, 11.399], [9.071, 9.065, 6.62], [2.196, 9.582, 5.194], [0.746, 4.37, 12.679], [1.453, 8.596, 7.519], [3.56, 4.339, 5.576], [5.648, 9.555, 10.2], [3.37, 10.364, 7.404], [10.068, 8.075, 10.766], [4.518, 7.212, 8.301], [3.714, 2.834, 6.263], [4.192, 8.924, 18.508], [9.42, 4.548, 10.757], [9.662, 4.308, 12.308], [9.628, 1.507, 12.823], [2.563, 0.896, 12.704], [0.671, 0.969, 10.0], [4.274, 1.298, 10.919], [3.457, 1.497, 5.333], [0.319, 9.806, 22.78], [3.823, 2.032, 22.988], [10.492, 7.177, 19.858], [2.717, 3.088, 20.962], [2.721, 0.589, 20.289], [7.322, 0.559, 24.368], [5.494, 3.567, 21.205], [7.318, 9.805, 22.781], [1.04, 4.662, 19.865], [2.903, 0.307, 17.337], [9.524, 0.381, 20.495], [5.57, 6.966, 24.799], [7.28, 4.031, 20.368], [3.821, 0.558, 24.367], [7.658, 10.426, 20.711], [7.215, 7.374, 19.924], [3.359, 6.855, 18.122], [2.07, 8.397, 23.264], [9.071, 3.15, 23.284], [9.068, 4.524, 24.753], [2.071, 1.709, 24.804], [10.207, 7.231, 17.846], [5.57, 8.396, 23.264], [0.169, 9.233, 20.518], [0.938, 10.013, 16.698], [1.379, 4.291, 17.98], [8.14, 4.965, 16.893], [4.094, 4.95, 20.538], [3.924, 9.245, 20.601], [7.319, 5.816, 24.378], [3.82, 5.816, 24.378], [5.691, 8.322, 21.134], [9.069, 6.965, 24.799], [5.569, 9.77, 24.731], [0.395, 6.91, 13.229], [2.068, 4.524, 24.753], [5.571, 3.148, 23.285], [9.978, 5.069, 17.725], [1.556, 6.322, 17.485], [4.285, 2.293, 19.211], [0.32, 5.815, 24.377], [5.881, 5.747, 19.982], [3.818, 4.556, 22.799], [0.321, 0.559, 24.367], [7.45, 9.249, 19.131], [8.839, 5.472, 13.128], [10.068, 8.655, 16.378], [0.319, 4.557, 22.797], [5.57, 4.524, 24.752], [7.32, 4.558, 22.798], [2.03, 8.717, 21.201], [0.32, 2.034, 22.988], [9.073, 9.769, 24.732], [2.069, 6.965, 24.797], [5.392, 0.204, 20.289], [3.82, 7.28, 22.982], [0.319, 7.279, 22.98], [9.07, 8.395, 23.264], [8.781, 8.496, 21.183], [8.332, 5.857, 20.533], [2.072, 3.148, 23.284], [9.071, 1.708, 24.806], [7.32, 7.279, 22.981], [7.322, 2.034, 22.99], [1.033, 3.16, 16.149], [9.124, 3.589, 21.17], [10.213, 5.385, 20.973], [5.573, 1.709, 24.806], [2.071, 9.771, 24.732], [3.379, 4.825, 18.593], [3.546, 6.937, 20.117], [3.815, 9.804, 22.779], [4.886, 6.672, 16.826], [9.472, 6.658, 13.911], [7.605, 7.824, 10.342], [9.042, 3.285, 15.754], [4.173, 4.624, 15.505], [7.312, 4.07, 18.348], [6.901, 0.477, 13.234], [0.058, 1.887, 14.158], [1.845, 10.222, 14.892], [8.115, 6.879, 17.94], [0.627, 9.243, 18.574], [5.084, 5.813, 15.548], [9.362, 6.378, 15.359], [10.136, 1.099, 16.466], [2.654, 8.459, 16.754], [4.448, 2.064, 15.813], [6.454, 9.603, 13.546], [6.582, 5.443, 15.546], [10.288, 2.412, 15.655], [4.822, 9.673, 16.11], [3.728, 9.535, 17.107], [2.843, 2.034, 19.834], [1.868, 2.388, 18.709], [7.389, 9.695, 16.445], [4.755, 6.782, 14.335]]}, "structure_after_r2SCAN": {"cell_angstrom": [10.5, 10.5, 30.0], "elements": "Si O O O O Si O Si O O O O O O O O Si O O O O Si Si O Si Si Si Si O O O O O O O O O Si O O O Si Si O O O Si O Si Si Si Si O O Si O O O O O O O Si Si O O Si Si O Si O O O O O O O Hf O O O O O O Hf Hf Hf Hf Hf Hf Hf O O Hf Hf Hf Hf Hf Hf Hf Hf Hf Hf O O O O O Hf O O O Hf O O Hf O O O O O O O O O O O O O Hf O O Hf O O O O O Hf O O O O O O P O O O O P O O O O P O O O Ba O O P O P P O Ba O", "tags": "0000011001100101111111111000100010000001101111100111010010010100111111102211121211121211122221211111122122122111212211122212221222112222111221121111111111111111111111111", "positions_angstrom": [[9.438, 1.567, 7.33], [3.667, 6.087, 7.489], [10.252, 8.343, 5.709], [7.912, 2.169, 7.482], [0.241, 3.894, 8.611], [10.312, 8.177, 12.334], [6.003, 0.883, 17.341], [0.986, 3.529, 7.237], [6.335, 0.138, 7.244], [8.508, 0.281, 13.186], [0.752, 9.395, 12.662], [3.45, 8.221, 9.012], [4.907, 9.695, 5.352], [1.751, 2.077, 10.301], [9.073, 8.654, 8.208], [3.062, 3.507, 11.828], [2.059, 4.826, 11.806], [6.72, 0.942, 11.618], [1.342, 5.388, 10.405], [3.22, 8.631, 13.002], [6.383, 1.265, 14.107], [6.0, 7.967, 10.503], [5.708, 1.162, 18.867], [2.974, 6.048, 12.356], [10.409, 5.08, 9.631], [6.342, 1.71, 7.599], [2.511, 9.424, 8.422], [1.383, 8.343, 5.913], [8.942, 7.881, 13.317], [2.467, 2.821, 7.36], [5.47, 8.047, 7.293], [5.261, 2.635, 6.783], [7.103, 1.65, 19.612], [9.355, 0.16, 6.549], [1.267, 4.969, 6.563], [10.402, 2.577, 6.474], [9.43, 6.233, 8.949], [3.481, 10.419, 5.764], [10.253, 1.352, 8.724], [1.62, 10.151, 9.57], [5.501, 6.774, 9.463], [2.72, 5.62, 6.243], [2.208, 9.879, 13.267], [8.893, 2.801, 12.497], [6.072, 1.639, 9.189], [5.222, 7.463, 11.801], [2.925, 1.931, 11.413], [7.583, 8.795, 5.964], [6.082, 9.27, 6.429], [5.671, 0.659, 10.408], [4.026, 7.218, 12.847], [9.005, 7.699, 9.527], [2.229, 6.995, 5.479], [10.242, 0.85, 11.304], [9.071, 9.065, 6.62], [2.196, 9.582, 5.194], [0.727, 4.243, 12.616], [1.453, 8.596, 7.519], [3.56, 4.339, 5.576], [5.665, 9.544, 10.125], [3.37, 10.364, 7.404], [10.061, 8.073, 10.75], [4.518, 7.212, 8.301], [3.714, 2.834, 6.263], [4.262, 8.62, 18.168], [9.386, 4.498, 10.718], [9.638, 4.187, 12.256], [9.594, 1.37, 12.705], [2.545, 0.821, 12.548], [0.672, 0.936, 9.966], [4.231, 1.256, 10.787], [3.457, 1.497, 5.333], [0.33, 9.563, 22.41], [3.834, 1.789, 22.618], [10.481, 6.947, 19.505], [2.736, 2.796, 20.627], [2.725, 0.32, 19.946], [7.333, 0.316, 23.999], [5.485, 3.312, 20.837], [7.329, 9.562, 22.412], [1.262, 4.542, 19.659], [2.967, 0.027, 17.155], [9.524, 0.113, 20.095], [5.581, 6.723, 24.43], [7.277, 3.799, 20.032], [3.832, 0.315, 23.997], [7.655, 10.164, 20.348], [7.218, 7.119, 19.564], [3.375, 6.6, 17.777], [2.081, 8.154, 22.894], [9.082, 2.907, 22.914], [9.08, 4.281, 24.383], [2.083, 1.466, 24.434], [10.253, 7.041, 17.494], [5.582, 8.153, 22.894], [0.167, 8.974, 20.2], [0.962, 9.894, 16.498], [1.386, 4.08, 17.754], [8.171, 4.758, 16.654], [4.074, 4.694, 20.184], [3.934, 8.99, 20.249], [7.331, 5.573, 24.009], [3.831, 5.574, 24.008], [5.714, 8.096, 20.772], [9.081, 6.722, 24.429], [5.58, 9.528, 24.361], [0.43, 6.801, 13.102], [2.079, 4.281, 24.383], [5.583, 2.905, 22.915], [9.973, 4.794, 17.621], [1.55, 6.072, 17.146], [4.272, 2.036, 18.842], [0.331, 5.572, 24.007], [5.872, 5.509, 19.659], [3.83, 4.313, 22.429], [0.332, 0.316, 23.997], [7.442, 9.0, 18.761], [8.854, 5.358, 13.099], [10.162, 8.533, 16.033], [0.33, 4.314, 22.428], [5.581, 4.281, 24.383], [7.332, 4.315, 22.428], [2.045, 8.456, 20.841], [0.332, 1.792, 22.619], [9.084, 9.526, 24.362], [2.08, 6.722, 24.428], [5.396, -0.039, 19.928], [3.832, 7.037, 22.612], [0.33, 7.036, 22.611], [9.082, 8.152, 22.894], [8.766, 8.253, 20.819], [8.339, 5.611, 20.156], [2.083, 2.905, 22.914], [9.082, 1.465, 24.436], [7.331, 7.036, 22.611], [7.334, 1.791, 22.62], [1.072, 2.996, 15.889], [9.159, 3.355, 20.781], [10.232, 5.138, 20.602], [5.584, 1.466, 24.436], [2.083, 9.528, 24.363], [3.42, 4.568, 18.197], [3.536, 6.674, 19.758], [3.827, 9.562, 22.409], [4.993, 6.394, 16.605], [9.554, 6.517, 13.85], [7.611, 7.817, 10.332], [9.078, 3.129, 15.492], [4.351, 4.419, 15.133], [7.247, 3.84, 18.007], [6.888, 0.312, 13.074], [0.087, 1.695, 13.975], [1.986, 10.254, 14.779], [8.162, 6.668, 17.602], [0.671, 8.984, 18.27], [5.21, 5.633, 15.274], [9.584, 6.158, 15.287], [10.139, 0.963, 16.29], [2.689, 8.209, 16.42], [4.347, 1.866, 15.655], [6.447, 9.408, 13.146], [6.722, 5.35, 15.212], [10.315, 2.249, 15.452], [4.827, 9.457, 15.785], [3.764, 9.27, 16.803], [2.847, 1.761, 19.494], [1.84, 2.128, 18.396], [7.395, 9.532, 16.171], [4.803, 6.701, 14.177]]}, "run_times": ["melt and quench of 2 cells with the learned potential PET-MAD, 64 runs (169 atoms): 2,009 to 7,471 s each on 4 vCPUs (AMD EPYC, Intel Xeon).", "r²SCAN relaxation, 128 runs (169 atoms): 152 to 1,384 s each on 16 vCPUs (AMD EPYC, Intel Xeon).", "HSE06 single point, 4 runs (169 atoms): 619 to 763 s each on 16 vCPUs (AMD EPYC)."]}